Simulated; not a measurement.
{"formula": "K3NaCr2Cl9", "space_group": "P-3m1", "property": "Bader charges", "method": {"name": "r²SCAN+U+rVV10 (U = 1 eV on Cr), with Bader's analysis of the density", "program": "our DFT code", "known_error": "In our tests on over 100 crystals, our DFT code's and VASP's mean charges of an element differed by 0.01 e in the median, and by about 0.3 e at most, in perchlorates, where our DFT code's match a calculation with all the electrons."}, "notes": ["Sites are numbered by element in the order of the structure's list, and are given only where an element's atoms differ by 0.05 e or more.", "A Bader charge is not an oxidation state: in a salt it's usually smaller, and in an alloy it also counts how the atoms share the space.", "Our own script averages the atoms' charges, and gives any maximum of the density on a bond between two like atoms of a non-metal or metalloid to those atoms.", "The remaining notes are on the crystal's structure and ground state.", "In our tests on five chlorides and bromides, the gap in r²SCAN with a U was up to 1.5 eV too narrow.", "r²SCAN+U+rVV10 can choose the wrong magnetic order, or give one to a crystal that really has none."], "caution": "The crystal's structure or ground state is in some doubt; see the notes after the results.", "structure": {"cell": {"a": 6.996, "c": 8.653}, "sites": [["K", "1a", 0, 0, 0], ["K", "2d", "1/3", "2/3", 0.3456], ["Na", "1b", 0, 0, 0.5], ["Cr", "2d", "1/3", "2/3", 0.8368], ["Cl", "3e", 0.5, 0, 0], ["Cl", "6i", 0.173, 0.827, 0.6823]], "relaxed_in": "r²SCAN+U+rVV10 (U = 1 eV on Cr)", "starting_structure": "a calculated one from the Alexandria database"}, "values": {"mean_charges_e": {"K": 0.89, "Na": 0.87, "Cr": 1.55, "Cl": -0.74}, "charges_of_unlike_sites_e": {"Cl1": -0.73, "Cl2": -0.75}, "mean_basin_volumes_Å3": {"K": 22.4, "Na": 8.0, "Cr": 9.9, "Cl": 30.2}}, "ground_state": {"method": "r²SCAN+U+rVV10", "program": "our DFT code", "energy_above_hull_meV_per_atom": 39, "magnetic_order": "ferromagnetic", "kind_of_order_is_decided_in_this_method": false}, "notes_on_the_results": {"notes": ["The remaining notes are on the crystal's structure and ground state.", "The magnetic order is undecided, since the lowest states are too close to rank with confidence.", "In its magnetic order, a distortion strains the crystal by up to 1.1% and shifts atoms by up to 0.04 Å, which is averaged out in the structure that is given."]}, "run_times": {"this_property": ["Our DFT code, r²SCAN+U+rVV10 single point with Bader charges (15 atoms, 120 k-points, spin-polarised): 53 s on 16 vCPUs (Intel Xeon)."]}}